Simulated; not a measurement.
{"formula": "AgI", "space_group": "P6_3mc", "property": "the elastic constants, and the bulk, shear and Young's moduli", "method": {"name": "small strains, starting from the crystal as relaxed in OFR2", "program": "VASP 6.6.1", "run_in": "OFR2", "as_run": ["VASP strained the relaxed crystal, in OFR2."], "in_general": "The cell is strained slightly along each independent direction, its atoms are relaxed, and the elastic constants are read from the stresses, in the ground state's own method and magnetic order. The moduli are Hill's means for a dense polycrystal at 0 K. They say how a perfect crystal gives at first, and nothing of when it yields or breaks. Our DFT code, VASP or ABINIT gives the forces and stresses, and our own scripts fit the constants to them. Outside our DFT code they also relax the atoms, and they correct VASP's stress for its cutoff."}, "notes": ["VASP strained the relaxed crystal, in OFR2."], "caution": "Some of these results are doubtful; see the notes after them.", "structure": {"cell": {"a": 4.586, "c": 7.477}, "sites": [["Ag", "2b", "1/3", "2/3", 0], ["I", "2b", "1/3", "2/3", 0.3751]], "relaxed_in": "OFR2", "starting_structure": "a measured one from the Crystallography Open Database"}, "values": {"bulk_modulus_in_GPa": 34, "shear_modulus_in_GPa": 5, "Young's_modulus_in_GPa": 14}, "notes_on_the_results": {"notes": ["Elastic constants in GPa (atoms relaxed under strains of about 1%, x along a and y in the plane of a and b): C₁₁ = 39.1, C₁₂ = 30.1, C₁₃ = 31.1, C₃₃ = 48.3, C₄₄ = 4.1.", "A polycrystal, by Hill's mean: bulk modulus 34.3 GPa, shear modulus 4.7 GPa, Young's modulus 13.5 GPa, Poisson's ratio 0.43.", "The constants are rough, as the different strains' results disagree by up to 3 GPa."], "on_the_method": {"caveats": ["The constants are rough, as the different strains' results disagree by up to 3 GPa."]}}, "run_times": {"this_calculation": ["The learned potential PET-OMat, finite-difference Hessian to precondition DFT's relaxation, 5 runs (4 atoms): 6 to 12 s each on 4 vCPUs (AMD EPYC), summing to 53 s.", "VASP, OFR2 relaxation in a fixed cell for the elastic constants, 3 runs (4 atoms, 196 k-points): from 5.1 min (2 steps) to 8.3 min (3 steps) on 4 vCPUs (AMD EPYC), summing to 19 min.", "VASP, OFR2 relaxation in a fixed cell for the elastic constants, 2 runs (4 atoms, 196 k-points, 3 steps): 5.4 to 7.2 min each on 16 vCPUs (AMD EPYC).", "Together these used 4.7 vCPU-hours."]}}